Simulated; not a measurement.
{"formula": "K2AgCl4", "space_group": "P4/mmm", "property": "electric field gradients and quadrupole couplings", "method": {"name": "r²SCAN+rVV10", "program": "dft", "known_error": "In our tests on 74 crystals, none a known magnet or with a U, 83 quadrupole couplings lay typically 10% from the measured ones, but small ones can be far off, and in four salts with nearly degenerate d orbitals Fe's Mössbauer splittings were mostly 1.6 to 3 times too large."}, "notes": ["The gradients are for atoms at rest. Vzz is the tensor's principal value of largest size. A coupling is the size of eQVzz/h, for the isotope's tabulated quadrupole moment Q (Stone, IAEA, INDC(NDS)-0833, 2021).", "The gradients are those of the magnetic state, whose order, uneven filling of the orbitals or slight distortion can give a site a gradient or an asymmetry that the structure's symmetry forbids. Where it makes a site's atoms differ, the largest is given. An NQR line leaves out the hyperfine field of that order, which would split it.", "The remaining notes are on the crystal's structure and ground state.", "Without a U, the gap in r²SCAN+rVV10 of a compound with moments on an open d shell can be several times too narrow.", "r²SCAN+rVV10 can choose the wrong magnetic order, or give one to a crystal that really has none."], "caution": "Some of these results are doubtful; see the notes after them.", "values": {"sites": {"K": {"Vzz_1e21_V_per_m2": -0.077, "asymmetry": 0.87, "isotope": "39K", "quadrupole_coupling_size_MHz": 0.112, "highest_NQR_line_MHz": 0.063}, "Ag": {"Vzz_1e21_V_per_m2": 6.81, "asymmetry": 0.0}, "Cl": {"Vzz_1e21_V_per_m2": 14.6, "asymmetry": 0.08, "Vzz_axis": "at right angles to c (towards a neighbouring Ag)", "isotope": "35Cl", "quadrupole_coupling_size_MHz": 28.9, "highest_NQR_line_MHz": 14.5}}}, "structure": {"cell": {"a": 7.179, "c": 3.942}, "sites": [["K", "2e", 0, 0.5, 0.5], ["Ag", "1a", 0, 0, 0], ["Cl", "4j", 0.2397, 0.2397, 0]], "relaxed_in": "r²SCAN+rVV10", "starting_structure": "a calculated one, made by putting other elements into a structure from the Materials Project or the Crystallography Open Database and relaxing it with the learned potential PET-OMat"}, "ground_state": {"method": "r²SCAN+rVV10", "program": "dft", "energy_above_hull_meV_per_atom": 33, "magnetic_order": "antiferromagnetic"}, "notes_on_the_results": {"notes": ["Among the atoms of Cl, Vzz lies along 2 different directions.", "By Löwdin's projections, Cl's p orbital along the axis of Vzz holds 1.71 electrons, and the two across it 1.95 each on average. These counts move charge from anions to cations, so they compare only between sites with like neighbours, and to about 0.03 electron. In our tests such counts followed large changes of a gradient, but not always those of about 10%.", "Where the asymmetry is near 1, Vzz's sign and axis say little."]}, "run_times": {"this_property": ["r²SCAN+rVV10 single point with electric field gradients (14 atoms, 96 k-points, spin-polarised): 17 s on 16 vCPUs (Intel Xeon).", "r²SCAN+rVV10 single point (14 atoms, 96 k-points, spin-polarised): 18 s on 16 vCPUs (AMD EPYC).", "Together these used 9.3 vCPU-minutes."]}}